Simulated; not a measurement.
{"formula": "Ca3BN3", "space_group": "P6_3/m", "property": "refractive index and optical absorption", "method": {"name": "r²SCAN by independent particles, moved to HSE06's gap, without excitons, local fields, phonons or spin–orbit coupling", "program": "dft", "known_error": "In our tests on 54 crystals with direct gaps over 1.2 eV, it missed the refractive index measured below the gap by 3% on average, while Abbe numbers were about a quarter too high, and absorption near the edge was often only half the measured."}, "notes": ["Local fields, which are strong in a molecule or a molecular ion, would lower the index most along its bonds, and can halve the birefringence.", "The onsets share the error of HSE06's gap. In our tests on 150 semiconductors to which it gave 1 to 4 eV, HSE06 missed the measured gap by 0.3 eV on average, and was up to about 1 eV too narrow in ionic ones.", "The remaining notes are on the crystal's structure and ground state.", "The gap in r²SCAN is typically 20 to 30% too narrow, by our tests."], "caution": "The crystal's structure or ground state is in some doubt; see the notes after the results.", "values": {"refractive_index_at_long_wavelengths": 2.27, "electronic_permittivity": 5.13, "refractive_index_at_589_nm": 2.44, "refractive_index_at_589_nm_by_polarisation": {"across c": 2.6, "along c": 2.1}, "birefringence_at_long_wavelengths": 0.346, "birefringence_at_589_nm": 0.496, "abbe_number": null, "onset_of_direct_absorption_at_1_per_μm_eV": 2.56, "onset_above_band_gap_eV": 0.26, "onset_of_direct_absorption_at_10_per_μm_eV": 3.07, "direct_absorption_at_589_nm_per_μm": 0, "efficiency_of_an_ideal_solar_cell_0.5_μm_thick_by_direct_absorption_percent": 10.1}, "structure": {"cell": {"a": 6.781, "c": 4.948}, "sites": [["Ca", "6h", 0.3658, 0.0769, 0.25], ["B", "2c", "1/3", "2/3", 0.25], ["N", "6h", 0.1216, 0.6915, 0.25]], "relaxed_in": "r²SCAN", "starting_structure": "a calculated one from the Alexandria database"}, "ground_state": {"method": "r²SCAN", "program": "dft", "energy_above_hull_meV_per_atom": 78, "magnetic_order": "none"}, "notes_on_the_results": {"notes": ["Every transition is moved up by 0.69 eV, which makes the least direct gap 2.30 eV, as in HSE06. That is also its band gap.", "The transition across r²SCAN's least direct gap, at Γ, is forbidden or nearly so: its Kane energy 2|p|²/m is under 0.01 eV. The first transition at that point whose mean Kane energy is 1 eV or more lies 0.26 eV higher.", "Some polarisation reaches 1 per μm at 2.55 eV, and at 3.11 eV all of them do, a spread of 0.56 eV. By axis, it is first reached at 2.55 eV across c and 3.11 eV along c.", "Up to 9 eV, the mean ε₂, smoothed by 0.1 eV, has peaks of 5.7 at 4.1 eV, 6.1 at 4.8 eV, 4.3 at 7.3 eV and 5.7 at 8.4 eV.", "The mean index rises by 0.2887 from 656 to 486 nm, for an Abbe number of 5.0, which doesn't count, since the crystal absorbs at or near those wavelengths.", "Sunlight (AM1.5G) offers 9.0 mA/cm² above the band gap of 2.30 eV, of which a film 500 nm thick on a mirror, with no reflection at its front, absorbs 5.5. With only the radiative loss of a perfect absorber with that gap, a film's efficiency would be 10.1%.", "The remaining notes are on the crystal's structure and ground state.", "The crystal lies 78 meV per atom above another structure of this formula, a measured one (COD 1511018) in space group P4/mmm."]}, "run_times": {"this_property": ["HSE06 single point with band energies (14 atoms, 80 k-points, bands at 3 k-points): 19 s on 16 vCPUs (AMD EPYC).", "r²SCAN single point with independent-particle optics (14 atoms, 96 k-points, 121 bands, k·p interpolation between the k-points): 46 s on 4 vCPUs (AMD EPYC).", "r²SCAN single point with independent-particle optics (14 atoms, 96 k-points, 1 k-point for the optics, 51 empty bands): 10 s on 4 vCPUs (AMD EPYC).", "Together these used 8.8 vCPU-minutes."]}}